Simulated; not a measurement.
{"formula": "CaZrSiO5", "space_group": "C2/c", "property": "electronic permittivity and Born charges", "method": {"name": "HSE06 perturbation theory, with the ions held, on the structure from r²SCAN", "program": "dft", "known_error": "In our tests of HSE06 on 19 crystals without moments, the electronic permittivity was typically 2% from the measured one, and at worst 35% too low."}, "notes": ["The indices and the reflectance, at normal incidence, hold well below the gap and above the vibrations, and the polarisability is by Clausius and Mossotti's relation. A single permittivity is a mean over directions, and the single index and the reflectance follow from the mean electronic permittivity. The principal indices are listed lowest first, and the birefringence is their spread.", "Tensors have x along a and y in the plane of a and b, and a Born tensor is that of the atom at its site's listed position, with a row for each direction of the field. An element's sites are numbered in the structure's order.", "The remaining notes are on the crystal's structure and ground state.", "The gap in r²SCAN is typically 20 to 30% too narrow, by our tests."], "caution": "Some of these results are doubtful; see the notes after them.", "structure": {"cell": {"a": 6.745, "b": 8.947, "c": 7.383, "beta": 113.17}, "sites": [["Ca", "4e", 0, 0.3353, 0.25], ["Zr", "4a", 0, 0, 0], ["Si", "4e", 0, 0.6792, 0.25], ["O", "4e", 0, 0.0881, 0.25], ["O", "8f", 0.1081, 0.2147, 0.6318], ["O", "8f", 0.1734, 0.4343, 0.9072]], "relaxed_in": "r²SCAN", "starting_structure": "a calculated one from the Alexandria database"}, "values": {"electronic_permittivity": 3.28, "refractive_index": 1.81, "principal_refractive_indices": [1.774, 1.81, 1.849], "birefringence": 0.075, "reflectance_below_the_gap": 0.083, "electronic_polarisability_Å3_per_formula_unit": 10.6, "electronic_permittivity_tensor": [[3.16, 0, -0.05], [0, 3.28, 0], [-0.05, 0, 3.41]], "born_charges_e": [{"site": "Ca", "mean": 2.46, "tensor": [[2.42, 0, 0.13], [0, 2.81, 0], [0.14, 0, 2.14]]}, {"site": "Zr", "mean": 5.35, "tensor": [[4.98, -0.04, -0.66], [0.2, 4.75, 0.2], [-0.19, 0.79, 6.31]]}, {"site": "Si", "mean": 3.42, "tensor": [[3.22, 0, 0.53], [0, 3.79, 0], [-0.22, 0, 3.26]]}, {"site": "O1", "mean": -2.72, "tensor": [[-1.76, 0, 1.31], [0, -2.18, 0], [1.24, 0, -4.22]]}, {"site": "O2", "mean": -2.09, "tensor": [[-1.84, 0.29, 0.15], [0.19, -2.56, -0.69], [0.19, -0.68, -1.89]]}, {"site": "O3", "mean": -2.16, "tensor": [[-2.59, -0.55, -0.8], [-0.6, -2.03, -0.34], [-0.67, -0.37, -1.86]]}]}, "ground_state": {"method": "r²SCAN", "program": "dft", "energy_above_hull_meV_per_atom": 21, "magnetic_order": "none"}, "notes_on_the_results": {"notes": ["The structure's stability wasn't tested in HSE06. In r²SCAN a vibration at Γ is imaginary, at 61i cm⁻¹."]}, "run_times": {"this_property": ["HSE06 single point (16 atoms, 16 k-points): 11 s on 16 vCPUs (Intel Xeon).", "HSE06 DFPT permittivity and Born charges with their ground state (16 atoms, 16 k-points, further k-points of its own for the field's response): 51 s on 16 vCPUs (Intel Xeon).", "Together these used 17 vCPU-minutes."]}}